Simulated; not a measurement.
{"film": "amorphous In–Ge oxide (In:Ge = 5:1)", "defect": "one H in an oxygen vacancy", "series": "Single H atoms in oxygen vacancies in amorphous In–Ge oxide (In:Ge = 5:1), from site to site", "method": "Plane-wave PAW DFT in our DFT code, at the one k-point (¼, ¼, ¼) and at the film's own fixed lattice. r²SCAN found the structures, with the middle of a smooth cutoff at 330 eV in the searches and then at 540 eV. HSE06, DD-PBE0 and HISS are single points at those structures, at 510 eV. DD-PBE0 has 1/ε∞ = 0.26 of exact exchange, by the film's calculated ε∞, and HISS is a double range-separated hybrid. An even number of electrons was relaxed without spin, and then tested for a lower magnetic state in r²SCAN, but in the hybrids only at saddles with a narrow gap. \"HSE06, relaxed\" is no single point, but has each structure converged again in HSE06. At each charge DFT relaxed starting structures about the site, and for a full shell that stayed there a learned potential proposed more. The lowest form at the site was taken, which needn't be the lowest in the cell. Where hops were searched, it then settled, step by step, into any lower minimum that it reaches with its electrons kept, either over less than 0.2 eV or, if that minimum is no hop away, by a way no higher than its lowest hop. Values are for the settled form unless they say otherwise. Only forms with the H on metal were searched, and a hydroxyl beside trapped electrons may lie lower, as one did by 1.1 eV in r²SCAN in a cell of amorphous SnO₂. Further electrons count as the defect's if a metal within 4.2 Å of the H has a good share of them, so their trap may be a new bond beside it. Some starts at −1 moved metals, an O or the H by 1 to 3 Å to make room for one, and how fast such a form arises is unknown. The learned potential followed up only the first round of those starts, and only where that gave a new or lower form. A formation energy has the Fermi level at the conduction edge, counts O from ½O₂ and H from ½H₂ at rest, and has Kumagai and Oba's correction for a charge's images. A level (q/q′) is the Fermi level at which those charges tie. Levels are counted from the same method's conduction edge in the perfect cell, with its atoms at rest, so a negative one is in the gap and a positive one in the band. That edge is at Γ, from a 2×2×2 mesh. Electrons that spread over more than a quarter of the atoms are the band's, and give no value. Atoms' shares and charges, lengths and harmonic wavenumbers are r²SCAN's. A free energy adds the ideal gas and three modes for each atom that comes or goes, and no other change in the film's vibrations or edges. To see whether the glass itself had relaxed, each full shell's form was undone, with any missing O put back in the best of up to 25 holes. A form one hop away wasn't, and may include such a gain. It's the end of one of the lowest few hops, and others may end lower. A metal counts as bonded to O and to H within 2.65 and 2.45 Å for In and 2.35 and 2.1 Å for Ge. A bond to O is broken or made if it passes that by 0.15 Å on both sides. Coordinates are in Å from the O, the vacant site, the H or the middle of two H.", "film's_making": "The film is modelled by 6 cubic and periodic cells of 155 atoms, with no surface and no hydrogen of their own. They're fully oxidised (In at +3, Ge at +4), so no cation dopes them, and they have no carriers. A learned potential cooled each from a melt, at 30 K/ps from 1,900 to 700 K, at no pressure. Its cations began mixed at random, and cells so small can't show whether they would separate. 1 more of this film's cells was dropped for beginning to crystallise. r²SCAN relaxed the cells to zero pressure, though a cube keeps a shear stress, mostly of 1 to 2 GPa, and aged them: it put a vacancy (neutral, and +2) or a proton at each O, or a hydride beside each metal atom, relaxed, undid that and relaxed again, and kept forms that were over 0.04 eV lower with no O–O or metal–metal bond. A wider search can still find lower ones. A sputtered or ALD film isn't made so, and its structure may differ.", "known_errors": "A random sample of defects was repeated, across some tens of amorphous oxides of In or Sn with various other cations. At the same structures, 34 r²SCAN levels differed in VASP by 0.03 eV, and 70 formation energies by 0.05 (root mean squares; 2 and 4% of the gap). From each method's conduction edge, 136 levels lay on average 0.53 eV higher in r²SCAN than in the RPA with G₀W₀'s edge, and 0.38 higher in HSE06 (20 and 14% of G₀W₀'s gap). DD-PBE0's and HISS's differed from the RPA's by 2 and 4% of it (root mean squares), though their gaps are 19 and 23% wider. None of those was a one-electron level, or that of a hydroxyl's own search. The following tests are of the same methods in amorphous In–Ga–Zn oxides, and not in this film. At 34 sites r²SCAN's search was repeated with twice the effort and another seed. Of their 60 forms, 49 kept their energy within 0.05 eV. Seven came out lower, by up to 0.4 eV (about 30% of r²SCAN's gap), and four higher, by up to 0.75. Forms in five compositions were relaxed again in cells eight times as large, in r²SCAN at the lower cutoff and with no new search. Some bare vacancies then gave their electrons to the band, and fell by 0.4 to 1.5 eV (30% of r²SCAN's gap or more), so the small cell can hold forms that a film wouldn't. They were all three neutral ones whose filled level lay within 0.3 eV of the conduction edge, three of 13 from there to 0.7, and seven of nine at +1 within 0.6, but none of 13 deeper forms. With electrons kept at the defect, 39 levels moved by 0.05 eV (root mean square; 4% of that gap), and 81 formation energies by 0.06, but 20 others, in which more than five atoms move over 0.5 Å, by 0.18 (15%). Those tests were made before starts that rearrange the film were added at −1. With about twice the starts, that form's energy then stayed within 0.05 eV at 11 of 16 sites, fell at two, by up to 0.7 eV (about half of r²SCAN's gap), and rose at three, by up to 0.5. In cells eight times as large, 20 forms with two electrons trapped beside one H were relaxed again too. Five of the nine whose filled level lay over r²SCAN's conduction edge or within 0.3 eV of it gave them to the band, but none of 11 deeper ones. With their electrons kept, their levels moved by 0.05 eV (root mean square; 3% of r²SCAN's gap).", "lab_check": "Nothing that this method gives for defects in this film has been checked against measurements. Against six measured amorphous oxides with Sn or Mg, HSE06's gaps were on average 31% too narrow, and HISS's and DD-PBE0's 12 and 15% off (root mean squares). What follows is of the same method in oxides of In, Ga and Zn alone. We found no measured thermodynamic level or formation energy of this defect in an amorphous film, so those and their trends with composition are unchecked. In crystalline ZnO, r²SCAN makes H on an O site a shallow donor, as is observed. Five of hydrogen's harmonic wavenumbers in crystalline ZnO and In₂O₃ were 5.3% from measured ones in r²SCAN (root mean square, with the stretches' anharmonicity taken out), which just misses our bar of 5%. This defect's two were 8% low and 5% high. HSE06's gap of amorphous InGaZnO₄ is 21% under measured ones, and DD-PBE0's and HISS's are 8 to 9% over.", "cell": {"atoms": "In50 Ge10 O95", "side_Å": 12.62, "film's_density_g/cm³": 6.45}, "site": "cell 1, site 65 (In4), an O that was chosen at random, apart from its cell's others", "that_O_in_the_perfect_film": {"its_metals_(and_how_many_O_each_has)": "In at 2.17 Å (6 O), In at 2.18 Å (5 O), In at 2.20 Å (5 O), In at 2.28 Å (6 O)", "Bader_charge_e": -1.29, "electron's_potential_energy_over_the_mean_at_O_eV": 0.15, "atoms_within_3.5_Å_xyz": "O 0.00 0.00 0.00; In -0.61 2.07 -0.24; In 0.40 -0.65 2.04; In -0.67 -0.80 -1.94; In 2.21 0.01 -0.56; O -1.68 0.99 -1.87; O 1.27 -1.74 -1.69; O 2.35 0.31 1.55; O 1.71 2.19 -0.61; O 0.89 -2.56 1.20; O 0.12 2.63 1.64; O -1.51 -1.32 2.70"}, "cell's_gap_eV": {"r²SCAN": 1.35, "HSE06": 2.33, "DD-PBE0": 3.12, "HISS": 3.3, "HSE06, relaxed": 2.38}, "calculated_static_permittivity_in_the_correction": 15.0, "charges": [{"charge": "+1", "starting_structures": "28", "hydrogen_is": "H on metal", "hydrogen": [{"nearest_O_Å": 2.673, "its_metals": "In at 1.97 Å (4 O), In at 2.06 Å (5 O)", "Bader_charge_e": -0.5}], "from_the_chosen_site_Å": 0.64, "film's_change": {"furthest_move": "O by 0.51 Å", "move_over_0.5_Å": "1 O", "bonds_broken": "1 In–O", "bonds_made": "1 In–O"}, "atoms_within_3.5_Å_xyz": "H 0.00 0.00 0.00; In 0.75 -0.87 1.60; In -0.20 1.94 -0.66; O -1.20 0.80 -2.25; In -0.34 -0.97 -2.61; O 2.64 -0.13 1.02; O 0.57 2.60 1.16; O -1.14 -1.60 2.23; O 2.08 1.90 -1.15; O 1.56 -1.64 -2.05; O 1.25 -2.77 0.59; In 2.95 -0.10 -1.04; O -2.41 2.03 -0.26; O 1.07 0.45 3.26", "H's_wavenumbers_cm⁻¹": [1199, 744, 597], "formation_energy_eV": {"r²SCAN": 2.87, "HSE06": 2.81, "DD-PBE0": 3.16, "HISS": 3.46, "HSE06, relaxed": 2.82}, "of_which_the_images'_correction_in_r²SCAN_eV": 0.09, "a_lower_form_one_hop_away": {"hop": "from H on metal to a hydroxyl", "barrier_in_r²SCAN_eV": 1.41, "formation_energy_eV": {"r²SCAN": 2.42, "HSE06": 2.28, "DD-PBE0": 2.65, "HISS": 3.11, "HSE06, relaxed": 2.28}}, "to_add_for_a_free_energy_eV": {"for its O, against 0.2 bar of O₂": {"100 °C": -0.38}, "for its H, against 0.05 bar of H₂": {"100 °C": 0.27, "250 °C": 0.39}, "note": "Those two gases can't be in equilibrium together. In H₂, water sets a far lower potential for O, which wasn't calculated."}}, {"charge": "0", "starting_structures": "6, of which 6 gave electrons to the conduction band", "no_form": "r²SCAN found none here, and the hybrids weren't tried."}, {"charge": "−1", "starting_structures": "104, of which 72 gave electrons to the conduction band, 4 trapped their charge elsewhere in the film and 2 went to another place or bonding", "hydrogen_is": "H on metal", "hydrogen": [{"nearest_O_Å": 2.705, "its_metals": "In at 1.92 Å (5 O), In at 1.98 Å (5 O)", "Bader_charge_e": -0.5}], "trapped_electrons": {"of_the_highest_filled_level": "In with 3 O has 28% (and gains 0.81 e), In with 5 O has 8% (and gains 0.24 e)", "closest_of_those_metals": "In–In at 3.07 Å, against 3.30 in the perfect film"}, "from_the_chosen_site_Å": 1.16, "film's_change": {"furthest_move": "O by 0.93 Å", "move_over_0.5_Å": "1 O", "bonds_broken": "2 In–O and 1 Ge–O", "bonds_made": "3 In–O"}, "atoms_within_3.5_Å_xyz": "H 0.00 0.00 0.00; In 0.92 -1.08 1.30; In -0.09 1.66 -1.08; O 0.65 2.53 0.70; O -1.00 -1.84 1.83; O 2.82 -0.17 0.58; O -1.10 0.57 -2.69; O -2.28 1.82 -0.63; In -0.01 -1.19 -2.89; O 2.14 1.59 -1.63; O 1.28 0.26 2.89; In 2.70 -0.65 -1.55; O 1.38 -2.92 0.28; In 0.22 2.06 2.75; In -2.68 -2.15 0.56", "H's_wavenumbers_cm⁻¹": [1347, 760, 604], "trapped_electrons'_Kohn–Sham_level_eV": {"r²SCAN": 0.28, "HSE06": -0.13, "DD-PBE0": -0.82, "HISS": -0.54, "HSE06, relaxed": -0.3}, "formation_energy_eV": {"r²SCAN": 5.48, "HSE06": 5.16, "DD-PBE0": 4.86, "HISS": 5.18, "HSE06, relaxed": 5.08}, "of_which_the_images'_correction_in_r²SCAN_eV": 0.07, "to_add_for_a_free_energy_eV": {"for its O, against 0.2 bar of O₂": {"100 °C": -0.38}, "for its H, against 0.05 bar of H₂": {"100 °C": 0.28}, "note": "Those two gases can't be in equilibrium together. In H₂, water sets a far lower potential for O, which wasn't calculated."}}], "level_(+1/−1)_from_the_conduction_edge_eV": {"r²SCAN": 1.31, "HSE06": 1.18, "DD-PBE0": 0.85, "HISS": 0.86, "HSE06, relaxed": 1.13}, "that_level_with_the_lower_forms_one_hop_away_eV": {"r²SCAN": 1.53, "HSE06": 1.44, "DD-PBE0": 1.1, "HISS": 1.04, "HSE06, relaxed": 1.4}, "stable_charge_at_the_conduction_edge,_before_any_hop": {"r²SCAN": "+1", "HSE06": "+1", "DD-PBE0": "+1", "HISS": "+1", "HSE06, relaxed": "+1"}, "those_methods_agree_on_it": true, "formation_energy_of_this_site's_vacancy_with_no_H,_before_any_settling_elsewhere,_by_charge_eV": {"+2": {"r²SCAN": 2.6, "HSE06": 2.74, "DD-PBE0": 3.45, "HISS": 3.92, "HSE06, relaxed": 2.76}, "0": {"r²SCAN": 3.77, "HSE06": 3.57, "DD-PBE0": 3.62, "HISS": 4.17, "HSE06, relaxed": 3.54}}, "energy_of_filling_it_from_H₂,_for_each_H,_with_electrons_at_the_conduction_edge_eV": {"from charge 0 to +1": {"r²SCAN": -0.91, "HSE06": -0.76, "DD-PBE0": -0.46, "HISS": -0.71, "HSE06, relaxed": -0.72}, "from charge +2 to +1": {"r²SCAN": 0.26, "HSE06": 0.07, "DD-PBE0": -0.29, "HISS": -0.46, "HSE06, relaxed": 0.06}}, "notes": ["At charge −1, in r²SCAN, HSE06 and relaxed HSE06, the highest filled level lies over the conduction edge or within 0.3 eV of it, so in a larger cell the band may take its electrons.", "At charge −1, a start whose charge was trapped further off, and so doesn't count as this defect's, lay 0.4 eV lower in the search."], "note_on_the_runs": "A run of rough relaxations has up to four, with the time of all and the steps of the longest.", "run_times": ["rough r²SCAN relaxations of a search, in our DFT code, 52 runs (155 atoms): 71 to 1,820 s each on 4 vCPUs (AMD EPYC, AMD EPYC 9755, Intel Xeon).", "relaxations with a learned potential, and not DFT, 2 runs (155 atoms): 3 to 8 s each on one shared H100.", "r²SCAN relaxation and single point, in our DFT code, 5 runs (155 atoms): 155 to 317 s each on 8 vCPUs (AMD EPYC, AMD EPYC 9755, Intel Xeon).", "single points in HSE06, DD-PBE0, HISS, with the search for lower states, in our DFT code, 4 runs (155 atoms): 37 to 74 s each on one H100.", "HSE06 relaxation and single point, in our DFT code, 4 runs (155 atoms): 21 to 26 s each on one H100.", "r²SCAN force constants by finite differences, in our DFT code, 3 runs (155 atoms): 140 to 438 s each on 8 vCPUs (AMD EPYC, Intel Xeon).", "the molecule O₂ in each method, in our DFT code (2 atoms): 46 s on one H200.", "the molecule H₂ in each method, in our DFT code (2 atoms): 46 s on one H200.", "single points in r²SCAN, HSE06, DD-PBE0, HISS, with the search for lower states, in our DFT code (155 atoms): 102 s on one H100.", "single points in HSE06, with the search for lower states, in our DFT code (155 atoms): 1,485 s on 32 vCPUs (Intel Xeon)."]}